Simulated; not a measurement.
{"title": "Diffusion of Pd through W₂C, by W vacancies", "series": ["Guests in W₂C, on the W site", "Pd in conducting carbides, on a metal's site"], "method": "Plane-wave PAW DFT in our DFT code, in a neutral periodic cell of the ideal crystal, of fixed size, at 0 K, with no zero-point energy or spin–orbit coupling. The learned potential PET-OMat-S 1.0 proposed starting structures, and gives none of the values. r²SCAN relaxed them with quicker settings: a 2×2×2 k-mesh, a smearing of 0.2 eV, coarser grids, larger cores for a host's late metals, and plane waves that fade out around 390 eV. r²SCAN's energies are single points at those structures, on a 6×6×6 mesh (interpolated from a coarser one) with that cutoff at 390 eV and a search for lower electronic and magnetic states, and are extrapolated from a smearing of 0.1 eV to none. PBEsol, RPBE and optB86b-vdW gave single points on the coarse mesh, with spin only where r²SCAN has moments and with those structures stretched to each one's own lattice, and take r²SCAN's correction for the mesh.", "search": "The potential found 23 forms and tried 110 paths between them. r²SCAN then made 22 relaxations, screened the saddles that could matter by single points, and made 24 climbing-image elastic bands, from bent starts. No saddle's vibrations were calculated. The search allows one vacancy, within 5.3 Å of the guest, and at most one host atom on a wrong site, so it leaves out clusters of vacancies. This is diffusion through the perfect lattice, while in a real film grain boundaries are often much faster.", "definitions": "The migration barrier is the highest saddle of the lowest path found on which the guest can travel without end, over the defect's lowest form. The pair has to travel as a whole, so the vacancy must also get round the guest, or leave it and come back. A binding energy is positive where the two attract. The activation energies are the highest saddle over the lone guest on its site, with and without the cost of making the vacancy, and hold at low temperature while few guests are paired. But where a vacancy costs less than the binding energy, most guests on these sites are paired in equilibrium, so the one with equilibrium vacancies counts from the pair, and equals the migration barrier. Clusters aren't allowed for. A guest that prefers another sort of site has to pay that difference too. A removed host atom goes to a reservoir at either of two limits. Each is where the host meets that pure element (body-centred cubic W; diamond) or, if that comes first, where the other element's vacancies cost nothing. Each method has its own limits, which are named as in r²SCAN. These are outer bounds, which ignore antisites, the host's other compounds and any that the guest would form. A relaxation volume is by how much the defect would swell the crystal at a fixed shape (which the bulk modulus also assumes), and directions are on the conventional cell's three axes.", "known_errors": "Against measurements, the main method's activation energies with equilibrium vacancies, taken at a pure element's chemical potential or midway between the two and not at these records' narrower limits, were 51% off on average (2.25 eV, and at worst 101% too high, for Mo in MoSi₂) for 10 cases in TiC, ZrC, NbC, NiAl, MoSi₂, TiSi₂, CoSi₂ and TiN, and 9 were too high. That misses our mark for the values. The other functionals erred alike. The cell's size and the search's limits explain a part. The rest, which wasn't tested, is probably that real samples are off stoichiometry, and diffuse by clusters of defects or along boundaries. So diffusion in a real film may be many decades faster. The barrier wasn't checked apart from the other terms. In tests, a final mesh 1.6 times as dense moved 9 barriers by 0.01 eV on average (0.4% of their size, and 0.03 eV at most), and 21 vacancies' formation energies by 0.03 eV on average (1.4% of their size, and 0.13 eV at most). Cells of twice the size moved 14 barriers by 0.09 eV on average (3.0% of their size, and 0.39 eV at most), and 12 vacancies' formation energies by 0.07 eV on average (2.3% of their size, and 0.29 eV at most). VASP in our DFT code's place moved 7 barriers by 0.01 eV on average (0.3% of their size, and 0.02 eV at most), and 4 vacancies' formation energies by 0.01 eV on average (0.3% of their size, and 0.02 eV at most). The search can miss a lower path or form. Of 53 routes that a test searched again, twice as hard and with other potentials, 4 ended with a saddle or a resting form over 0.1 eV lower, and 2 with one that much higher, by up to 23% of the barrier. Binding energies are less sure in proportion. The denser mesh moved 7 of them by 0.03 eV on average (9% of their size, and 0.06 eV at most), and the larger cells moved 10 by 0.04 eV (10%, and 0.14 eV at most).", "host": {"name": "W₂C", "structure": "ε-Fe₂N type, a hexagonal metal with half its octahedral holes filled", "space_group": "P-31m (162)", "r²SCAN lattice constants, Å": [5.226, 5.226, 4.745], "r²SCAN bulk modulus, GPa": 352, "supercell": "108 sites, at least 11.48 Å from their images", "formation energy, eV per atom": {"r²SCAN": -0.03, "PBEsol": -0.08, "RPBE": -0.05, "optB86b-vdW": -0.07}, "r²SCAN mean Bader charges, e": {"W": 0.89, "C": -1.78}, "r²SCAN chemical potentials, in eV from the pure elements'": {"W-rich": {"W": 0.0, "C": -0.08}, "C-rich": {"W": -0.04, "C": 0.0}}}, "values": {"migration barrier, eV": {"r²SCAN": 3.03, "PBEsol": 3.03, "RPBE": 3.0, "optB86b-vdW": 2.94}, "vacancy's formation energy, eV": {"against pure W": {"r²SCAN": 1.42, "PBEsol": 1.89, "RPBE": 1.39, "optB86b-vdW": 1.73}, "W-rich": {"r²SCAN": 1.42, "PBEsol": 1.87, "RPBE": 1.37, "optB86b-vdW": 1.7}, "C-rich": {"r²SCAN": 1.38, "PBEsol": 1.76, "RPBE": 1.31, "optB86b-vdW": 1.63}}, "activation energy with equilibrium vacancies, eV": {"W-rich": {"r²SCAN": 4.18, "PBEsol": 4.63, "RPBE": 4.11, "optB86b-vdW": 4.37}, "C-rich": {"r²SCAN": 4.14, "PBEsol": 4.52, "RPBE": 4.06, "optB86b-vdW": 4.29}}, "binding energy of the lowest pair, eV": {"r²SCAN": 0.27, "PBEsol": 0.28, "RPBE": 0.25, "optB86b-vdW": 0.27}, "activation energy at a fixed concentration of vacancies, eV": {"r²SCAN": 2.76, "PBEsol": 2.76, "RPBE": 2.74, "optB86b-vdW": 2.67}, "r²SCAN binding energy of a pair 5.17 Å apart, partly with the quicker settings, eV": 0.01, "the path's highest hop that moves the guest": {"in which": "the guest moves 3.16 Å", "its top over the lowest pair, eV": {"r²SCAN": 1.32, "PBEsol": 1.42, "RPBE": 1.33, "optB86b-vdW": 1.37}}, "directions": "That barrier is for travel along [0 0 1] or any equivalent. A vacancy that goes further than 5.3 Å from the guest wasn't tried, and might open more directions at that barrier.", "migration barrier in all three dimensions (an upper bound), eV": {"r²SCAN": 3.2, "PBEsol": 3.41, "RPBE": 3.17, "optB86b-vdW": 3.24}, "agreement": "r²SCAN, PBEsol, RPBE and optB86b-vdW put the migration barrier from 2.94 to 3.03 eV, a spread of 3% of r²SCAN's value."}, "rates": {"about": "Each is log₁₀ of a rate in s⁻¹, as ν exp(−E/kT) with that functional's energy. ν is 2.7 THz, the frequency in a sine-shaped well of the limiting hop's r²SCAN height, length and mass. That leaves out the entropy and the number of equivalent hops, which can add two or more decades, and an error of 0.1 eV is 0.75 decades at 400 °C.", "one pair's passages over the highest saddle": {"100 °C": {"r²SCAN": -28.5, "PBEsol": -28.5, "RPBE": -28.0, "optB86b-vdW": -27.3}, "400 °C": {"r²SCAN": -10.2, "PBEsol": -10.3, "RPBE": -10.0, "optB86b-vdW": -9.6}, "800 °C": {"r²SCAN": -1.8, "PBEsol": -1.8, "RPBE": -1.6, "optB86b-vdW": -1.4}}}, "the lowest form, in r²SCAN": {"form": "The guest is on a site of W, 0.15 Å from its centre. Empty site: W (4.1 Å from the guest).", "guest's nearest atoms' distances, Å": {"C": [2.16, 2.24, 2.24], "W": [2.81, 2.81]}, "guest's Bader charge, e": -0.16, "guest's Bader volume, Å³": 15.1, "guest's moment, μB": 0.0, "relaxation volume, Å³": -3.6, "atoms around the guest (x y z from it, Å)": "C -0.91 -1.58 1.15; C 1.79 0.02 -1.35; C -0.88 1.56 -1.35; W -1.74 0.00 2.20; W 0.87 -1.50 2.20; W 0.95 1.64 2.28; W -2.60 -1.51 -0.04; W -0.01 -3.01 -0.04; W -2.58 1.54 -0.15; W 2.63 -1.47 -0.15; W -0.02 3.06 -0.15; W 2.66 1.51 -0.15; W 0.90 1.56 -2.49; W -1.74 0.11 -2.58; W 0.97 -1.45 -2.58"}, "the highest saddle, in r²SCAN": {"on a hop in which": "an atom of W moves 3.08 Å", "that atom's nearest atoms' distances, Å": {"C": [2.05, 2.08, 2.3, 2.66], "W": [2.63]}, "guest's nearest atoms' distances, Å": {"C": [2.21, 2.26, 2.27], "W": [2.71, 2.73, 2.76, 2.78, 2.81, 2.83]}, "guest's Bader charge, e": -0.28, "guest's Bader volume, Å³": 14.7, "guest's moment, μB": 0.0, "relaxation volume, Å³": -2.8, "atoms around the guest (x y z from it, Å)": "C 1.60 -0.24 -1.51; C -1.18 -1.80 0.69; C -1.10 1.25 -1.55; W 0.76 1.43 2.17; W -2.08 -1.39 -1.10; W 0.59 -1.78 2.04; W 2.46 1.27 -0.31; W -1.99 -0.34 1.95; W -0.25 2.80 -0.30; W 2.44 -1.74 -0.31; W 0.69 1.31 -2.63; W -2.84 1.33 -0.45; W 0.65 -1.68 -2.66; C 1.55 2.80 0.82; W -0.14 -3.38 -0.23"}, "path": {"about": "Energies here are r²SCAN's with the quicker settings, over form A, which is the lowest with the final ones. These hops can be repeated without end, and each round advances the guest by 4.75 Å along [0 0 1] on average.", "forms": {"A": {"energy, eV": 0.0, "form": "The guest is on a site of W, 0.15 Å from its centre. Empty site: W (4.1 Å from the guest)."}, "B": {"energy, eV": 0.39, "form": "The guest is on a site of W, 0.18 Å from its centre. Empty site: W (3.0 Å from the guest)."}, "C": {"energy, eV": 0.44, "form": "The guest is on a site of W, 0.21 Å from its centre. Empty site: W (3.1 Å from the guest)."}, "D": {"energy, eV": 0.31, "form": "The guest is on a site of W, 0.52 Å from its centre. Empty site: W (2.5 Å from the guest)."}}, "hops": [{"from": "A", "to": "B", "in which": "an atom of W moves 2.79 Å", "top, eV": 2.14}, {"from": "B", "to": "C", "in which": "an atom of W moves 3.08 Å", "top, eV": 3.0}, {"from": "C", "to": "C", "in which": "the guest moves 3.16 Å", "top, eV": 1.32}, {"from": "C", "to": "B", "in which": "an atom of W moves 3.08 Å", "top, eV": 3.0}, {"from": "B", "to": "D", "in which": "an atom of W moves 2.8 Å", "top, eV": 2.3}, {"from": "D", "to": "D", "in which": "the guest moves 1.96 Å", "top, eV": 0.47}, {"from": "D", "to": "B", "in which": "an atom of W moves 2.8 Å", "top, eV": 2.3}, {"from": "B", "to": "A", "in which": "an atom of W moves 2.79 Å", "top, eV": 2.14}]}, "run_times": ["r²SCAN relaxation of the perfect supercell, in our DFT code (108 atoms): 67 s on 16 vCPUs (AMD EPYC).", "r²SCAN single points at the full cutoff, on the fine mesh with a search for lower electronic states, and on the coarse mesh, in our DFT code, 2 runs (107 to 108 atoms): 390 to 398 s each on 32 vCPUs (AMD EPYC, Intel Xeon).", "single points in PBEsol, RPBE, optB86b-vdW, in our DFT code, 2 runs (107 to 108 atoms): 149 to 164 s each on 8 vCPUs (AMD EPYC).", "relaxations of a reference crystal or molecule in each functional, in our DFT code, 8 runs (1 to 9 atoms): 4 to 70 s each on 8 vCPUs (AMD EPYC, Intel Xeon).", "a search for forms and paths with the learned potential PET-OMat-S 1.0, which only proposes structures (107 atoms): 1,180 s on 8 vCPUs (AMD EPYC).", "a stretch of the search for the lowest path, which is many r²SCAN relaxations and elastic bands, in our DFT code (107 atoms): 517 s on one H100.", "r²SCAN single points at the full cutoff, on the fine mesh with a search for lower electronic states, and on the coarse mesh, in our DFT code, 5 runs (107 to 108 atoms): 28 to 37 s each on one H100.", "single points in PBEsol, RPBE, optB86b-vdW, in our DFT code, 2 runs (107 to 108 atoms): 13 to 22 s each on one H100.", "a search for single sites' forms with the learned potential PET-OMat-S 1.0, which only proposes structures, 2 runs (107 to 108 atoms): 99 to 412 s each on 4 vCPUs (AMD EPYC).", "r²SCAN relaxations of one site, in our DFT code, 2 runs (107 to 108 atoms): 219 to 577 s each on 8 vCPUs (AMD EPYC, AMD EPYC 9755)."]}